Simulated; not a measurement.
{"formula": "CdZnMnTe3", "space_group": "Imm2", "property": "orbital make-up of the electronic states", "method": {"name": "r²SCAN+rVV10, with Löwdin's projections of the states", "program": "our DFT code", "known_error": "In our tests on 61 crystals, our DFT code and VASP agreed within 0.05 eV on a centre and 1 point on a share nine times in ten, but another choice of orbitals often changes a share by 10 to 60% of itself, and typically moves a centre by 0.1 eV, or by 0.3 for an early metal's d and 0.7 for a metal's p."}, "notes": ["Our DFT code projects the states on free atoms' orbitals, made orthogonal by Löwdin's method, and our own script averages over energy, so counts and shares are approximate.", "A shell's centre is the mean energy of the middle 80% of its filled states, over all its element's atoms, and its marks are the means around their 10% and 90% points. Its count includes its share of the bonds, so a formally empty shell has one too.", "In our tests against measurement (in arXiv:1505.05245 and arXiv:2007.11150), r²SCAN put the d states of Zn and Cd 1.6 to 3.2 eV too high.", "Energies are from the valence-band top, and states are counted down to −12 eV, or −17 for Cd 4d, Zn 3d, Te 5s and Te 5p. A shell may have gaps between its marks, so its centre is a mean and needn't be a level. Weight in a distant band can pull a mark far out, and the centre too.", "The shares of the highest filled and the lowest empty state are means over any states that are degenerate with them. Those within 0.3 eV can differ, since a flatter band nearby can outweigh that state.", "These states are calculated without spin–orbit coupling, which would split Te 5p.", "The remaining notes are on the crystal's structure and ground state.", "Without a U, the gap in r²SCAN+rVV10 of a compound with moments on an open d shell can be several times too narrow.", "With spin–orbit coupling a gap in r²SCAN+rVV10 is usually too narrow, so it needn't be nearer the real one than the gap without.", "r²SCAN+rVV10 can choose the wrong magnetic order, or give one to a crystal that really has none."], "caution": "Some of these results are doubtful; see the notes after them.", "values": {"filled_shells": {"Cd 4d": {"electrons_per_atom": 10.0, "centre_eV": -8.25, "lower_mark_eV": -8.5, "upper_mark_eV": -8.1}, "Zn 3d": {"electrons_per_atom": 10.0, "centre_eV": -6.69, "lower_mark_eV": -6.8, "upper_mark_eV": -6.6}, "Mn 3d": {"electrons_per_atom": 5.4, "centre_eV": -2.81, "lower_mark_eV": -3.6, "upper_mark_eV": -1.0}, "Te 5s": {"electrons_per_atom": 1.9, "centre_eV": -10.83, "lower_mark_eV": -11.2, "upper_mark_eV": -8.1}, "Te 5p": {"electrons_per_atom": 5.0, "centre_eV": -2.11, "lower_mark_eV": -4.3, "upper_mark_eV": -0.6}}, "shares_within_0.3_eV_of_the_valence_band_top_percent": {"Te 5p": 79, "Mn 3d": 15, "Cd 4d": 1, "Zn 3d": 1, "the rest": 4}, "shares_within_0.3_eV_of_the_conduction_band_bottom_percent": {"Mn 3d": 42, "Te 5s": 10, "Te 5p": 8, "the rest": 41}, "shares_of_the_highest_filled_state_percent": {"Te 5p": 78, "Mn 3d": 16, "Cd 4d": 2, "Zn 3d": 1, "the rest": 3}, "shares_of_the_lowest_empty_state_percent": {"Te 5s": 21, "Mn 3d": 17, "Te 5p": 6, "the rest": 57}}, "structure": {"cell": {"a": 4.419, "b": 4.432, "c": 19.05}, "sites": [["Cd", "2a", 0, 0, 0], ["Zn", "2a", 0, 0, 0.333], ["Mn", "2a", 0, 0, 0.6726], ["Te", "2b", 0, 0.5, 0.2556], ["Te", "2b", 0, 0.5, 0.591], ["Te", "2b", 0, 0.5, 0.91]], "relaxed_in": "r²SCAN+rVV10", "starting_structure": "a calculated one from the Materials Project"}, "ground_state": {"method": "r²SCAN+rVV10", "program": "our DFT code", "energy_above_hull_meV_per_atom": 18, "magnetic_order": "antiferromagnetic"}, "notes_on_the_results": {"notes": ["The rest of the states lies in shells that aren't named, such as most elements' outer s, or in no orbital, as between the atoms. At the conduction-band bottom it is so large that the named shells are a poor description. Most metals' empty p shells aren't projected on, so their neighbours' counts and shares take in part of that weight."]}, "run_times": {"this_property": ["Our DFT code, r²SCAN+rVV10 single point with density of states (12 atoms, 100 k-points, 900-point k-mesh for the density of states, spin-polarised): 2.2 min on 16 vCPUs (Intel Xeon)."]}}